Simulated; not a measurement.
{"formula": "Ba3FeO4", "space_group": "R-3c", "property": "relaxed structure and formation energy", "method": {"name": "r²SCAN+U (U = 2.5 eV on Fe)", "program": "dft", "known_error": "On oxides and halides with a U in our tests, it missed measured formation enthalpies by 0.03 eV per atom and volumes by 1% on average. Its competing phases and elements may have used any of our builds. Put on one zero, their energies agreed within 0.13 meV per atom in nine of ten, but about one magnetic run in fifty ended in another state."}, "notes": ["A learned potential took the relaxation's first steps, and DFT finished it. No distortion of lower symmetry was looked for, except any that an order of spins or orbitals brings, so the crystal may be unstable against one.", "The hull is built from a list of measured and predicted phases of these elements, in the same method. Most of those were relaxed by a learned potential and then loosely by DFT, which in a few left the potential's cell as it was.", "The energies of the metals with a U, and of O₂, F₂ and Cl₂, each have a shift that is fitted to measured formation enthalpies.", "A label such as O1 counts that element's sites, in the structure's order.", "The formation energy is relative to bcc Ba, Fe's fitted energy and O₂'s fitted energy.", "Our list of phases has no other structure of this formula, so none was compared.", "Its gap is called direct or indirect in the zone of the magnetic cell, which is twice as large as the crystal's primitive cell and folds its bands.", "In our tests on oxides, the gap in r²SCAN with a U missed measured ones by 0.5 eV on average, and was about as often too wide as too narrow.", "r²SCAN+U can choose the wrong magnetic order, or give one to a crystal that really has none."], "caution": "Some of these results are doubtful; see the notes after them.", "structure": {"cell": {"a": 7.905, "c": 16.714}, "sites": [["Ba", "18e", 0.418, 0, 0.25], ["Fe", "6a", 0, 0, 0.25], ["O", "6b", 0, 0, 0], ["O", "18e", 0.7637, 0, 0.25]], "relaxed_in": "r²SCAN+U (U = 2.5 eV on Fe)", "before_relaxation": {"source": "a guess, made by putting other elements into another crystal's structure, and relaxing or resizing it with learned potentials", "space_group": "R-3c", "cell": {"a": 7.871, "c": 16.781}, "sites": [["Ba", "18e", 0.4188, 0, 0.25], ["Fe", "6a", 0, 0, 0.25], ["O", "6b", 0, 0, 0], ["O", "18e", 0.7659, 0, 0.25]]}}, "values": {"formation_energy_eV_per_atom": -2.572, "energy_above_hull_meV_per_atom": 0, "band_gap_eV": 2.66, "gap_is_direct": false, "least_direct_gap_eV": 2.69, "density_g_per_cm3": 5.86, "volume_Å3_per_atom": 18.84, "magnetic_order": "antiferromagnetic", "kind_of_order_is_decided_in_this_method": true, "net_moment_μB_per_formula_unit": 0.0, "dimensions_of_bonding": 3, "is_polar": false, "nearest_neighbours_Å": {"Fe–O": 1.87, "Ba–O": 2.73}, "neighbours": {"Ba": "7 O at 2.73 to 2.88 Å", "Fe": "3 O at 1.87 Å [FeO₃ trigonal plane]", "O1": "6 Ba at 2.75 Å", "O2": "1 Fe at 1.87 Å and 5 Ba (1 at 2.73, 2 at 2.87 and 2 at 2.88 Å)"}, "shortest_distances_of_other_pairs_Å": {"Ba–Fe": 3.3, "Ba–Ba": 3.66}, "lowest_mixture_of_other_formulas": [{"formula": "Ba2FeO3", "space_group": "Immm", "share_of_atoms": 0.75, "formation_energy_eV_per_atom": -2.454, "structure_is_by_analogy": true}, {"formula": "BaO", "space_group": "Fm-3m", "share_of_atoms": 0.25, "formation_energy_eV_per_atom": -2.833, "structure_is_from": "the Materials Project"}], "energy_above_that_mixture_meV_per_atom": -23}, "notes_on_the_results": {"notes": ["Through its 7 O, Ba shares faces with 4 Ba, edges with 6 Ba and 1 Fe, and corners with 6 Ba and 3 Fe. Through its 3 O, Fe shares edges with 3 Ba, and corners with 9 Ba.", "The relaxed crystal is itself among the listed phases, one built by analogy with a form of Ba₃NiO₄.", "Occupations of the d shells' natural orbitals, out of 1 for each spin, with U = 2.5 eV on Fe: Fe, majority 1.00 × 2, 0.99 × 2, 0.94 and minority 0.84, 0.19 × 2, 0.07 × 2.", "The electrons with a U may settle in several states, and this is the lowest that a search found in this cell."]}, "run_times": {"relaxation_and_ground_state": ["The learned potential PET-OMat, first guess at the structure, which DFT may not use (16 atoms): 8 s on 4 vCPUs (Intel Xeon).", "r²SCAN+U single point, 10 runs: from 10 s (16 atoms, 50 k-points, light settings) to 29 s (16 atoms, 5×5×5 k-mesh, spin-polarised) on 4 vCPUs (AMD EPYC), summing to 3.1 min.", "r²SCAN+U single point, 7 runs (spin-polarised): from 10 s (32 atoms, 25 k-points, light settings) to 38 s (32 atoms, 108 k-points) on 16 vCPUs (AMD EPYC), summing to 2.5 min.", "r²SCAN+U search for the lowest filling of the orbitals, 2 runs (spin-polarised, light settings): 13 s (16 atoms, 2×2×2 k-mesh) and 24 s (32 atoms, 4 k-points) on 4 vCPUs (AMD EPYC).", "r²SCAN+U relaxation (16 atoms, 50 k-points, spin-polarised, 4 steps): 14 s on 16 vCPUs (AMD EPYC).", "r²SCAN+U single point with band energies, 2 runs (32 atoms, 108 k-points, spin-polarised): 27 s (bands at 14 k-points) and 42 s (bands at 33 k-points) on 16 vCPUs (AMD EPYC).", "Together these used 78 vCPU-minutes."]}}